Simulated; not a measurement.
{"formula": "CeCo3B2", "space_group": "P6/mmm", "property": "a calculation that gave no result", "of": {"calculation": "magnetocrystalline anisotropy", "settings": {"functional": "r2SCAN", "self-consistent": false}}, "method": {"name": "magnetocrystalline anisotropy, for the crystal as relaxed in r²SCAN", "program": "dft"}, "notes": ["The remaining notes are on the crystal's structure and ground state.", "r²SCAN leaves the 4f electron of trivalent Ce at the Fermi level, which can make an insulator a metal. A partly filled 4f shell has several states in r²SCAN, and a calculation can end in one that is up to 0.1 eV per atom above the lowest.", "r²SCAN can give a metal moments that are too large, or that the real one lacks, and can choose the wrong order."], "caution": "The crystal's structure or ground state is in some doubt; see the notes after the results.", "structure": {"cell": {"a": 5.124, "c": 2.897}, "sites": [["Ce", "1a", 0, 0, 0], ["Co", "3g", 0.5, 0, 0.5], ["B", "2c", "1/3", "2/3", 0]], "relaxed_in": "r²SCAN", "starting_structure": "a measured one from the Crystallography Open Database"}, "ground_state": {"method": "r²SCAN", "program": "dft", "energy_above_hull_meV_per_atom": 0, "magnetic_order": "ferrimagnetic"}, "notes_on_the_results": {"notes": ["The anisotropy is not settled, since the spins' response to spin–orbit coupling comes out unstable. An unstable response may be the method's fault, or the calculated collinear order may be no minimum.", "The remaining notes are on the crystal's structure and ground state.", "In its magnetic order, a distortion strains the crystal by up to 0.3%, which is averaged out in the structure that is given."]}, "run_times": {"this_calculation": ["r²SCAN single point with force-theorem magnetic anisotropy, stopped by an error, 3 runs (6 atoms, 540 k-points, spin-polarised): 19 to 66 s each on 16 vCPUs (AMD EPYC), summing to 1.9 min."]}}